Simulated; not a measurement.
{"formula": "SmBO3", "space_group": "P-1", "property": "elastic stiffness", "method": {"name": "r²SCAN, from the stresses under strains of about 1% with the atoms relaxed, at 0 K", "program": "our DFT code", "known_error": "In our tests of r²SCAN on semiconductors and insulators without moments, the bulk modulus was typically 6% from the measured one (167 crystals), and the shear modulus 4%, mostly too high (57)."}, "notes": ["The constants are the independent ones, in Voigt's notation, with x along a and y in the plane of a and b.", "The first three moduli are a polycrystal's, as Hill's means of Reuss's and Voigt's bounds, and they give the sound speeds and the Debye temperature. The hydrostatic bulk modulus is a single crystal's, in the limit of zero pressure. The minimum conductivity is Cahill's estimate of what vibrations alone would carry in the same solid fully disordered, at high temperature, and isn't the crystal's.", "An elastically stable crystal can still have unstable vibrations.", "With 4f held in the core, any softening from those electrons' order or their response to a strain is left out. In our tests on 19 such crystals of trivalent lanthanides, eight of them elements, the bulk modulus was typically 4% from the measured one.", "The remaining notes are on the crystal's structure and ground state.", "A measured crystal that otherwise matches it is reported with a distortion to a lower symmetry, which the calculated one lacks.", "A real form can lie above another if it is made at high pressure or temperature. DFT can also misrank two forms, as r²SCAN puts rutile above anatase, and hcp Co above bcc.", "Sm is calculated as trivalent, with its 4f electrons held in the core, so their moment and levels are left out. Its PAW file is pslibrary's, regenerated with an added f projector that was set by agreement with VASP.", "Sm's empty 4f level may really lie below the conduction band, and narrow the gap.", "The gap in r²SCAN is usually too narrow, unless a real 4f level lies inside it."], "caution": "Some of these results are doubtful; see the notes after them.", "structure": {"cell": {"a": 6.234, "b": 6.487, "c": 6.492, "alpha": 93.09, "beta": 107.9, "gamma": 107.44}, "sites": [["Sm", "2i", 0.0589, 0.3455, 0.271], ["Sm", "2i", 0.4377, 0.2178, 0.8133], ["B", "2i", 0.0228, 0.7861, 0.2405], ["B", "2i", 0.4906, 0.2712, 0.2763], ["O", "2i", 0.0305, 0.0262, 0.7706], ["O", "2i", 0.0892, 0.3636, 0.6464], ["O", "2i", 0.1499, 0.7169, 0.1281], ["O", "2i", 0.3752, 0.3845, 0.1279], ["O", "2i", 0.3781, 0.8343, 0.7971], ["O", "2i", 0.4541, 0.2662, 0.4708]], "relaxed_in": "r²SCAN", "starting_structure": "a calculated one from the Materials Project"}, "values": {"bulk_modulus_GPa": 85.9, "shear_modulus_GPa": 46.3, "young_modulus_GPa": 118, "poisson_ratio": 0.27, "elastically_stable": true, "elastic_constants_GPa": {"C11": 256, "C12": 91.3, "C13": 74.9, "C22": 245, "C23": 51.7, "C33": 241, "C44": 37.7, "C55": 63.2, "C66": 45.2, "C14": -0.1, "C15": -45.9, "C16": -49.5, "C24": -7.9, "C25": -17.0, "C26": -55.5, "C34": -38.5, "C35": -52.0, "C36": -2.6, "C45": -1.4, "C46": -8.9, "C56": -14.4}, "density_g_per_cm3": 5.91, "hydrostatic_bulk_modulus_GPa": 41.0, "bulk_modulus_bounds_GPa": [41.0, 131], "shear_modulus_bounds_GPa": [28.5, 64.2], "universal_anisotropy_index": 8.5, "bulk_over_shear_modulus": 1.85, "young_moduli_along_x_y_z_GPa": [130, 141, 142], "linear_compressibilities_along_x_y_z_per_TPa": [8.57, 8.3, 7.56], "longitudinal_sound_speed_km_per_s": 5.0, "transverse_sound_speed_km_per_s": 2.8, "mean_sound_speed_km_per_s": 3.12, "debye_temperature_K": 408, "minimum_lattice_thermal_conductivity_W_per_m_K": 1.1}, "ground_state": {"method": "r²SCAN", "program": "our DFT code", "energy_above_hull_meV_per_atom": 10, "magnetic_order_without_4f_moments": "none"}, "notes_on_the_results": {"notes": ["The crystal is so anisotropic that its polycrystal's moduli are only a rough guide.", "The remaining notes are on the crystal's structure and ground state.", "The crystal lies 10 meV per atom above another structure of this formula, one built by analogy with a form of GdBO₃, in space group C2/c."]}, "run_times": {"this_property": ["Our DFT code, r²SCAN relaxation in a fixed cell for the elastic constants, 13 runs (20 atoms, 96 k-points): from 13 s (3 steps) to 43 s (5 steps) on 16 vCPUs, summing to 5.2 min."]}}